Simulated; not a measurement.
{"formula": "CdSc2Se4", "space_group": "Fd-3m", "property": "point defect", "of": {"defect": "Cd on Se's site"}, "method": {"name": "DD-RSH-CAM supercell at one k-point, with the atoms held where r²SCAN+rVV10 left them after a search in PBEsol, and corrected for its size", "program": "VASP 6.6.1, with our DFT code for the band gap and the permittivities, and pydefect 0.10.1 for the correction"}, "notes": ["Charges from +2 to −4 were calculated, in a supercell of 56 atoms whose images lie 11.2 Å apart. There, at one mean-value k-point, away from Γ, VASP relaxed 14 defect structures with PBEsol, and then, with r²SCAN+rVV10, the best at each charge that the defect held. A relaxation stops, often at its first step in the second functional, once it is predicted to gain under 4 meV more in the first or 8 meV in the second, and that gain is counted. One that runs out of steps may have up to 50 meV left. The size correction (after Kumagai and Oba) uses a static permittivity of 15.5.", "Only the nearest neighbours are listed, so longer bonds may be left out.", "A shallow level's depth isn't the hybrid's own, since the model takes its mass and permittivity from the study in r²SCAN."], "caution": "Some of these results are doubtful; see the notes after them.", "values": {"host_band_gap_eV": 1.7, "stable_charges": null, "transition_levels": [{"charges": "+2/+1", "above_valence_band_eV": 1.65, "below_conduction_band_eV": 0.06, "kind": "shallow donor"}, {"charges": "+1/0", "above_valence_band_eV": 1.69, "below_conduction_band_eV": 0.01, "kind": "shallow donor"}]}, "structure": {"origin_choice": 2, "cell": {"a": 11.229}, "sites": [["Cd", "8a", 0.125, 0.125, 0.125], ["Sc", "16d", 0.5, 0.5, 0.5], ["Se", "32e", 0.2596, 0.2596, 0.2596]], "relaxed_in": "r²SCAN+rVV10", "starting_structure": "a calculated one from the Materials Project"}, "ground_state": {"method": "r²SCAN+rVV10", "program": "our DFT code", "energy_above_hull_meV_per_atom": 0, "magnetic_order": "none"}, "notes_on_the_results": {"notes": ["VASP then ran DD-RSH-CAM on two of the defect's structures and on the perfect cell, with the atoms held. Those are the states that were stable in r²SCAN or might become so, and the hybrid hasn't tested any other charge. The valence-band top is the perfect cell's highest level, moved by r²SCAN's step from its k-point to the true top, and the gap of 1.7 eV is DD-RSH-CAM's by our DFT code. DD-RSH-CAM's share of exact exchange falls from 100% at short range to 13% at long range, which is the inverse of the crystal's electronic permittivity, and is half way between at 0.4 Å.", "The study in r²SCAN has these doubts. A separate search, for the crystal's doping limits, found this defect lower, with a formation energy at the valence-band top of −0.53 eV at a charge of +4. So which charges are stable isn't settled, nor is any level or energy that this undercuts. The hybrid ran only on its structures, so a level beside a charge of +4 isn't settled here either.", "As the Fermi level rises through the gap, the defect's charge seems to go from +2 to +1, then 0. (+2/+1) is shallow: no deeper state of its electron was found, and a hydrogen-like model with a calculated band mass of 0.25 free-electron masses binds it by roughly 0.056 eV. (+1/0) is shallow: no deeper state of its electron was found, and a hydrogen-like model with a calculated band mass of 0.25 free-electron masses binds it by roughly 0.014 eV. No negative state was found to be stable in the gap.", "Counting from the valence-band top, the study from r²SCAN+rVV10's energies, in HSE06's gap of 1.4 eV, has (+2/+1) shallow, about 0.056 eV from the conduction-band bottom by a hydrogen-like model; (+1/0) shallow, about 0.014 eV from the conduction-band bottom by a hydrogen-like model.", "At a charge of +2, it has 1 Cd at 2.90 Å and 3 Sc at 3.23 to 3.30 Å, where Se had 1 Cd at 2.62 Å and 3 Sc at 2.70 Å, and lies 0.3 Å off the site.", "The remaining notes are on the crystal's structure and ground state.", "At its size, the gap in r²SCAN+rVV10 is typically 20 to 40% too narrow, by our tests, and can be under half the real one."], "on_the_method": {"known_error": "This sort of defect wasn't checked systematically, but donors' levels deeper than 0.1 eV were 0.4 eV from measured ones on average, and anion vacancies' 0.2 eV."}}, "run_times": {"this_property": ["Our DFT code, r²SCAN DFPT permittivity and Born charges with their ground state (14 atoms, 4×4×4 k-mesh, 6×6×6 k-mesh for the density and further k-points of its own for the field's response): 36 s on 16 vCPUs (AMD EPYC).", "Our DFT code, RPA@r²SCAN dielectric matrix at one q-point with its ground state (14 atoms, 1 k-point, 1,477 empty bands, 150 eV screening cutoff): 37 s on 16 vCPUs (Intel Xeon).", "Our DFT code, DD-RSH-CAM single point (14 atoms, 4×4×4 k-mesh): 1.7 min on 16 vCPUs (Intel Xeon).", "Our DFT code, r²SCAN single point, 2 runs (14 atoms): 6 s (3×3×3 k-mesh) and 10 s (5×5×5 k-mesh) on 4 vCPUs (AMD EPYC).", "Our DFT code, r²SCAN single point with band energies, 2 runs (14 atoms, 4×4×4 k-mesh): 10 s (bands at 2 k-points) and 20 s (bands at 32 k-points) on 4 vCPUs (AMD EPYC).", "Our DFT code, HSE06 single point (14 atoms, 4×4×4 k-mesh): 33 s on 16 vCPUs (AMD EPYC 9R45).", "Our DFT code, r²SCAN single point with band energies (14 atoms, 4×4×4 k-mesh, bands at 4 k-points): 5 s on 4 vCPUs (AMD EPYC 9R45).", "Our DFT code, r²SCAN DFPT Γ-point phonons, permittivity and Born charges with their ground state (14 atoms, 4×4×4 k-mesh, 6×6×6 k-mesh for the density and further k-points of its own for the field's response): 2.4 min on 4 vCPUs (Intel Xeon 6975P-C).", "pydefect, finite-size charge corrections, 14 runs: 2 to 3 s each on 4 vCPUs, summing to 29 s.", "Its runs, timed or not, include those on the perfect crystal, and the semilocal search for the defect's structures."]}}